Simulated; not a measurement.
{"formula": "ScHf2", "space_group": "C2/c", "property": "orbital make-up of the electronic states", "method": {"name": "r²SCAN, with Löwdin's projections of the states", "program": "our DFT code", "known_error": "In our tests on 61 crystals, our DFT code and VASP agreed within 0.05 eV on a centre and 1 point on a share nine times in ten, but another choice of orbitals often changes a share by 10 to 60% of itself, and typically moves a centre by 0.1 eV, or by 0.3 for an early metal's d and 0.7 for a metal's p."}, "notes": ["Our DFT code projects the states on free atoms' orbitals, made orthogonal by Löwdin's method, and our own script averages over energy, so counts and shares are approximate.", "A shell's centre is the mean energy of the middle 80% of its filled states, over all its element's atoms, and its marks are the means around their 10% and 90% points. Its count includes its share of the bonds, so a formally empty shell has one too.", "Energies are from the Fermi level, and states are counted down to −17 eV. A shell may have gaps between its marks, so its centre is a mean and needn't be a level. Weight in a distant band can pull a mark far out, and the centre too.", "Densities of states are of both spins, and are converged to about 5%, except beside narrow peaks and in dips. Those at the Fermi level are averaged over about 0.1 eV, so beside a steep edge they take in its tail.", "The rest of the states lies in shells that aren't named, such as most elements' outer s, or in no orbital, as between the atoms. Most metals' empty p shells aren't projected on, so their neighbours' counts and shares take in part of that weight.", "The d shell of Sc is wide enough to take in part of the neighbours' states, so its weight in the filled states and at the Fermi level can be too high.", "These states are calculated without spin–orbit coupling, which would split Hf 5d."], "values": {"filled_shells": {"Sc 3d": {"electrons_per_atom": 1.8, "centre_eV": -1.22, "lower_mark_eV": -2.9, "upper_mark_eV": -0.2}, "Hf 5d": {"electrons_per_atom": 3.1, "centre_eV": -1.35, "lower_mark_eV": -2.8, "upper_mark_eV": -0.3}}, "states_at_the_fermi_level_per_eV_per_atom": 0.79, "mean_states_per_eV_per_atom_in_ranges_from_the_fermi_level": {"−1.5 to 0 eV": 1.19, "−0.3 to 0 eV": 1.06, "0 to 0.3 eV": 0.68, "0 to 1.5 eV": 1.21}, "shares_at_the_fermi_level_percent": {"Hf 5d": 57, "Sc 3d": 31, "the rest": 12}, "states_at_the_fermi_level_per_eV_per_atom_of_its_element": {"Sc 3d": 0.75, "Hf 5d": 0.67}}, "structure": {"cell": {"a": 9.699, "b": 5.605, "c": 5.968, "beta": 122.42}, "sites": [["Sc", "4e", 0, 0.0887, 0.25], ["Hf", "8f", 0.1653, 0.4212, 0.7562]], "relaxed_in": "r²SCAN", "starting_structure": "a calculated one from the Alexandria database"}, "ground_state": {"method": "r²SCAN", "program": "our DFT code", "energy_above_hull_meV_per_atom": 9, "magnetic_order": "none"}, "notes_on_the_results": {"notes": ["Within 1.5 eV of the Fermi level the density of states, per eV and atom and averaged over about 0.1 eV, is highest (1.81) at +1.40 eV. Within 1.5 eV of the Fermi level it is lowest (0.62) at +0.25 eV."]}, "run_times": {"this_property": ["Our DFT code, r²SCAN single point with density of states (6 atoms, 448 k-points, 2,548-point k-mesh for the density of states): 34 s on 16 vCPUs (AMD EPYC)."]}}